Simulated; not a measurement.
{"formula": "C16H12Cl2CuN2O6", "space_group": "P-1", "property": "relaxed structure and formation energy", "method": {"name": "r²SCAN+rVV10", "program": "dft", "known_error": "On molecular and organic crystals with hydrogen in our tests, none with a Hubbard U, it put 14 formation energies 0.1 eV per atom below their measured enthalpies, and made volumes 5% too small, on average. Its competing phases and elements may have used any of our builds. Put on one zero, their energies agreed within 0.13 meV per atom in nine of ten, but about one magnetic run in fifty ended in another state."}, "notes": ["The hull is built from a list of measured and predicted phases of these elements, in the same method. Most of those were relaxed by a learned potential and then loosely by DFT, which in a few left the potential's cell as it was.", "In our tests the cohesive energies of 22 transition metals missed by 0.4 eV per atom on average, and a compound carries its elements' errors in proportion.", "The formation energy leaves out zero-point energy, which matters with so much hydrogen.", "The cohesive energy is relative to free atoms, and not to free molecules.", "An organic compound can lie far above the hull and still keep, since its bonds change only over high barriers.", "The groups are judged by their atoms' distances, and leave out bonds to metals.", "A label such as N1 counts that element's sites, in the structure's order.", "The formation energy is relative to N₂ molecules, H₂ molecules, fcc Cu, graphite, O₂ molecules and Cl₂ molecules.", "Our list of phases has no other structure of this formula, so none was compared.", "r²SCAN binds monovalent Cu in oxides too weakly against divalent Cu and the metal, by about 0.1 eV for each Cu atom in our test against measurement. So it makes Cu₂O unstable against CuO and Cu, though the real one is stable.", "Without a U, the gap in r²SCAN+rVV10 of a compound with moments on an open d shell can be several times too narrow.", "r²SCAN+rVV10 can choose the wrong magnetic order, or give one to a crystal that really has none."], "structure": {"cell": {"a": 7.073, "b": 9.975, "c": 12.836, "alpha": 67.97, "beta": 71.95, "gamma": 77.86}, "sites": [["N", "2i", 0.2239, 0.3163, 0.2441], ["N", "2i", 0.2306, 0.1029, 0.4379], ["H", "2i", 0.0521, 0.5803, 0.394], ["H", "2i", 0.0942, 0.3031, 0.7666], ["H", "2i", 0.1351, 0.0902, 0.9372], ["H", "2i", 0.1957, 0.5355, 0.161], ["H", "2i", 0.23, 0.5139, 0.9668], ["H", "2i", 0.2848, 0.5482, 0.3798], ["H", "2i", 0.2822, 0.2696, 0.9493], ["H", "2i", 0.2865, 0.811, 0.7323], ["H", "2i", 0.2891, 0.8935, 0.545], ["H", "2i", 0.303, 0.8273, 0.4141], ["H", "2i", 0.3269, -0.0078, 0.0517], ["H", "2i", 0.347, 0.7877, 0.2312], ["Cu", "2i", 0.1844, 0.3122, 0.4042], ["C", "2i", 0.1358, 0.1957, 0.7588], ["C", "2i", 0.161, 0.1816, 0.6496], ["C", "2i", 0.1608, 0.0768, 0.8539], ["C", "2i", 0.2177, 0.4305, 0.1497], ["C", "2i", 0.2194, 0.0391, 0.6409], ["C", "2i", 0.2142, 0.9381, 0.8441], ["C", "2i", 0.2367, 0.4173, 0.0417], ["C", "2i", 0.2444, 0.9185, 0.7399], ["C", "2i", 0.2481, 0.0077, 0.5376], ["C", "2i", 0.2514, 0.1804, 0.2373], ["C", "2i", 0.2598, 0.0615, 0.3406], ["C", "2i", 0.2645, 0.2814, 0.0327], ["C", "2i", 0.2739, 0.1571, 0.1316], ["C", "2i", 0.2948, 0.9212, 0.3372], ["C", "2i", 0.3083, 0.0126, 0.1316], ["C", "2i", 0.3193, 0.8984, 0.2321], ["O", "2i", 0.1257, 0.2966, 0.5637], ["O", "2i", 0.1756, 0.5276, 0.3585], ["O", "2i", 0.1898, 0.6054, 0.5757], ["O", "2i", 0.2261, 0.533, 0.7674], ["O", "2i", 0.4554, 0.4295, 0.6321], ["O", "2i", 0.4584, 0.6764, 0.6089], ["Cl", "2i", 0.2394, 0.7883, 0.9664], ["Cl", "2i", 0.3317, 0.5601, 0.6467]], "relaxed_in": "r²SCAN+rVV10", "before_relaxation": {"source": "a measured one from the Crystallography Open Database", "space_group": "P-1", "cell": {"a": 7.159, "b": 10.141, "c": 12.898, "alpha": 67.56, "beta": 73.91, "gamma": 78.02}, "sites": [["N", "2i", 0.2153, 0.3184, 0.2505], ["N", "2i", 0.2258, 0.1053, 0.4423], ["H", "2i", 0.059, 0.563, 0.394], ["H", "2i", 0.102, 0.2825, 0.7673], ["H", "2i", 0.142, 0.0872, 0.9265], ["H", "2i", 0.186, 0.5227, 0.1592], ["H", "2i", 0.2326, 0.5006, 0.9825], ["H", "2i", 0.266, 0.551, 0.37], ["H", "2i", 0.2729, 0.2776, 0.9667], ["H", "2i", 0.2737, 0.8296, 0.7393], ["H", "2i", 0.2735, 0.9157, 0.5466], ["H", "2i", 0.3015, 0.8482, 0.4098], ["H", "2i", 0.3271, 0.0039, 0.0682], ["H", "2i", 0.3476, 0.8131, 0.2354], ["Cu", "2i", 0.1783, 0.3137, 0.4086], ["C", "2i", 0.1352, 0.1921, 0.7604], ["C", "2i", 0.1576, 0.1815, 0.6531], ["C", "2i", 0.1596, 0.0758, 0.8561], ["C", "2i", 0.2087, 0.4312, 0.1546], ["C", "2i", 0.2124, 0.0413, 0.6461], ["C", "2i", 0.2116, 0.9396, 0.8467], ["C", "2i", 0.2342, 0.4184, 0.0474], ["C", "2i", 0.2385, 0.9209, 0.7443], ["C", "2i", 0.2411, 0.0112, 0.5418], ["C", "2i", 0.2478, 0.1842, 0.2419], ["C", "2i", 0.2585, 0.0642, 0.3458], ["C", "2i", 0.2614, 0.287, 0.0372], ["C", "2i", 0.272, 0.1628, 0.139], ["C", "2i", 0.2947, 0.9268, 0.3428], ["C", "2i", 0.3101, 0.0198, 0.1367], ["C", "2i", 0.3215, 0.9061, 0.2371], ["O", "2i", 0.1216, 0.2965, 0.5653], ["O", "2i", 0.1671, 0.5264, 0.3634], ["O", "2i", 0.1948, 0.6142, 0.5787], ["O", "2i", 0.2343, 0.5369, 0.7677], ["O", "2i", 0.4541, 0.437, 0.6371], ["O", "2i", 0.4597, 0.6772, 0.616], ["Cl", "2i", 0.2402, 0.7915, 0.9698], ["Cl", "2i", 0.3352, 0.5656, 0.6509]]}}, "values": {"formation_energy_eV_per_atom": -0.155, "energy_above_hull_meV_per_atom": 440, "cohesive_energy_eV_per_atom": 4.89, "band_gap_eV": 1.72, "gap_is_direct": true, "least_direct_gap_eV": 1.72, "density_g_per_cm3": 1.94, "volume_Å3_per_atom": 10.18, "magnetic_order": "antiferromagnetic", "kind_of_order_is_decided_in_this_method": true, "net_moment_μB_per_formula_unit": 0.0, "covalent_groups_of_non_metals_per_formula_unit": {"C16H10ClN2O": 1, "H2O": 1, "ClO4": 1}, "dimensions_of_bonding": 0, "is_polar": false, "nearest_neighbours_Å": {"H–O": 0.98, "H–C": 1.08, "C–O": 1.3, "N–C": 1.3, "C–C": 1.37, "O–Cl": 1.44, "C–Cl": 1.74, "Cu–O": 1.91}, "neighbours": {"N1 and N2": "2 C at 1.30 to 1.40 Å (119 to 122° apart) and 1 Cu at 1.94 to 1.97 Å", "H1": "1 O at 0.99 Å, facing 1 O at 1.68 Å (O–H···O 166°)", "H2, H3, H4, H5, H7, H8, H9, H10, H11 and H12": "1 C at 1.08 to 1.09 Å", "H6": "1 O at 0.98 Å, facing 1 O at 1.85 Å (O–H···O 158°)", "Cu": "4 O (2 at 1.91 to 2.00 and 2 at 2.50 to 2.56 Å) and 2 N at 1.94 and 1.97 Å", "C1, C3, C7, C8, C12, C14, C15 and C16": "1 H at 1.08 to 1.09 Å and 2 C at 1.37 to 1.41 Å (C–C–C 119 to 122°)", "C2": "1 O at 1.30 Å and 2 C at 1.41 and 1.43 Å", "C4 and C9": "1 H at 1.08 to 1.09 Å, 1 N at 1.30 to 1.32 Å and 1 C at 1.40 to 1.42 Å (N–C–C 122 to 125°)", "C5 and C13": "3 C at 1.41 to 1.43 Å", "C6": "2 C at 1.37 and 1.40 Å (121° apart) and 1 Cl at 1.74 Å", "C10 and C11": "1 N at 1.36 to 1.40 Å and 2 C at 1.38 to 1.42 Å", "O1": "1 C at 1.30 Å and 1 Cu at 1.91 Å (C–O–Cu 127°)", "O2": "2 H at 0.98 and 0.99 Å (106° apart) and 1 Cu at 2.00 Å", "O3 and O6": "1 Cl at 1.45 to 1.46 Å and 1 Cu at 2.50 to 2.56 Å (Cl–O–Cu 135 to 139°)", "O4 and O5": "1 Cl at 1.44 to 1.45 Å", "Cl1": "1 C at 1.74 Å", "Cl2": "4 O (1 at 1.44, 2 at 1.45 and 1 at 1.46 Å)"}, "shortest_distances_of_other_pairs_Å": {"Cu–C": 2.79}, "lowest_mixture_of_other_formulas": [{"formula": "C", "share_of_atoms": 0.359}, {"formula": "NH4Cl", "space_group": "P-43m", "share_of_atoms": 0.308, "formation_energy_eV_per_atom": -0.706, "structure_is_from": "the Materials Project"}, {"formula": "CO2", "space_group": "Pa-3", "share_of_atoms": 0.154, "formation_energy_eV_per_atom": -1.384, "structure_is_from": "the Materials Project"}, {"formula": "H2O", "space_group": "R-3", "share_of_atoms": 0.154, "formation_energy_eV_per_atom": -1.067, "structure_is_from": "the Materials Project"}, {"formula": "Cu", "share_of_atoms": 0.026}], "energy_above_that_mixture_meV_per_atom": 440}, "measured": ["Measured at 150 K: a = 7.159 Å, b = 10.141 Å, c = 12.898 Å, α = 67.56°, β = 73.91° and γ = 78.02° (Bhaumik et al., CrystEngComm, 2015; COD 7220683). The relaxed volume is 3.9% smaller. In the measured cell, the relaxed fractional coordinates put every atom but H within 0.13 Å of its measured place, and every H within 0.29 Å. A measured place of H is often rough, above all where it was found with X-rays, which hardly see H and put it too near the atom that it is bonded to."], "notes_on_the_results": {"notes": ["DFT reaches this structure both by itself and after a learned potential has taken the relaxation's first steps. No distortion of lower symmetry was looked for, except any that an order of spins or orbitals brings, so the crystal may be unstable against one.", "Through its 2 N and 4 O, Cu shares corners with 2 Cl. Through its 4 O, Cl2 shares corners with 2 Cu. That count leaves out C.", "The strongest bonds, judged by their lengths, form separate CuC₁₆O₆N₂H₁₂Cl₂ groups, and the shortest contact between those is H–O at 1.68 Å. Between atoms other than H it is Cu–O at 2.56 Å.", "The band gap is direct, at the zone-boundary point k = (0, 0.5, 0). The conduction bands are as low at the zone-boundary point k = (0, 0.5, 0.5), to within 0.01 eV. Here k is in the reciprocal axes of the conventional cell."]}, "run_times": {"relaxation_and_ground_state": ["The learned potential PET-MAD, first guess at the structure, which DFT may not use (78 atoms): 53 s on 4 vCPUs (AMD EPYC).", "r²SCAN+rVV10 single point, 24 runs: from 11 s (78 atoms, 12 k-points, light settings) to 72 s (156 atoms, 6 k-points, spin-polarised, light settings) on 16 vCPUs (Intel Xeon), summing to 13 min.", "r²SCAN+rVV10 relaxation, 5 runs (78 atoms, spin-polarised): from 32 s (18 k-points, 2 steps) to 2.8 min (12 k-points, 11 steps) on 16 vCPUs, summing to 7.8 min.", "r²SCAN+rVV10 single point with band energies, 2 runs (78 atoms, 60 k-points, spin-polarised): 1.7 min (bands at 83 k-points) and 1.8 min (bands at 38 k-points) on 16 vCPUs.", "Together these used 6.5 vCPU-hours."]}}